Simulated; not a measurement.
{"formula": "Ba4Nb2TeO12", "space_group": "R3m", "property": "Seebeck coefficient against doping and temperature", "of": {"carriers": "electrons"}, "method": {"name": "Boltzmann equation at a constant relaxation time, on r²SCAN's bands with spin–orbit coupling", "program": "The DFT code and BoltzTraP2 26.3.1", "known_error": "In our only tests with gaps over 1 eV in r²SCAN, on three oxides and TiCoSb, whose gaps reach 2.2 eV, it fell short of all 14 measured coefficients, typically by a third. Our checks add no k-points between the lines that a note describes, so a value can occasionally be off by several times what they show, above all where many bands cross near an edge, as in a supercell."}, "notes": ["Each mass is that of one parabolic band with as many electrons and the same conductivity or Seebeck coefficient.", "While one sign of carrier conducts, the coefficient depends on how the relaxation time changes with energy, and not on its length. The second set of values has scattering in proportion to the density of states, which in doped crystals missed measurements by more, nearly always falling short, and sometimes had the wrong sign.", "Doping only moves the Fermi level in the static crystal's bands, which is crude at 10²¹ per cm³. Phonon drag and polarons are left out, and whether the crystal can be so doped or so heated isn't calculated.", "The remaining notes are on the crystal's structure and ground state.", "In a wide-gap oxide of Ti, V, Nb, Ta, Mo or W, the gap in r²SCAN is typically 0 to 15% below the measured edge of absorption, by our tests."], "caution": "Some of these results are doubtful; see the notes after them.", "structure": {"cell": {"a": 5.793, "c": 28.393}, "sites": [["Ba", "3a", 0, 0, 0], ["Ba", "3a", 0, 0, 0.1478], ["Ba", "3a", 0, 0, 0.4228], ["Ba", "3a", 0, 0, 0.576], ["Nb", "3a", 0, 0, 0.2854], ["Nb", "3a", 0, 0, 0.8642], ["Te", "3a", 0, 0, 0.7063], ["O", "9b", 0.161, 0.839, 0.7402], ["O", "9b", 0.1695, 0.8305, 0.5023], ["O", "9b", 0.1711, 0.8289, 0.9172], ["O", "9b", 0.1721, 0.8279, 0.3299]], "relaxed_in": "r²SCAN", "starting_structure": "a guess, made by putting other elements into another crystal's structure, and relaxing or resizing it with learned potentials"}, "values": {"net_doping_per_cm3": [1e+18, 1e+19, 1e+20, 1e+21], "seebeck_coefficient_microvolt_per_K": {"300 K": [-612, -416, -239, -135], "600 K": [-753, -555, -360, -178], "900 K": [-796, -598, -400, -206]}, "seebeck_coefficient_with_scattering_by_density_of_states_microvolt_per_K": {"300 K": [-523, -326, -142, -43], "600 K": [-655, -458, -265, -117], "900 K": [-734, -536, -340, -167]}, "seebeck_coefficient_by_axis_microvolt_per_K": {"a": {"300 K": [-615, -418, -240, -136], "600 K": [-754, -556, -361, -179], "900 K": [-797, -599, -401, -206]}, "c": {"300 K": [-539, -343, -167, -76], "600 K": [-668, -470, -276, -99], "900 K": [-715, -517, -319, -124]}}, "conductivity_over_relaxation_time_1e18_per_ohm_m_s": {"300 K": [0.016, 0.16, 1.5, 12], "600 K": [0.012, 0.12, 1.2, 11], "900 K": [0.01, 0.1, 1.0, 9.4]}, "conductivity_over_relaxation_time_by_axis_1e18_per_ohm_m_s": {"a": {"300 K": [0.023, 0.23, 2.2, 18], "600 K": [0.018, 0.18, 1.7, 16], "900 K": [0.015, 0.15, 1.5, 14]}, "c": {"300 K": [0.0014, 0.014, 0.1, 0.49], "600 K": [0.00053, 0.0053, 0.049, 0.31], "900 K": [0.00031, 0.0031, 0.029, 0.22]}}, "fermi_level_above_the_conduction_band_bottom_eV": {"300 K": [-0.11, -0.05, 0.01, 0.1], "600 K": [-0.31, -0.19, -0.07, 0.07], "900 K": [-0.52, -0.35, -0.17, 0.03]}, "conductivity_mass_in_electron_masses": {"300 K": [1.8, 1.8, 1.9, 2.4], "600 K": [2.4, 2.4, 2.4, 2.7], "900 K": [2.8, 2.8, 2.8, 3.0]}, "seebeck_mass_in_electron_masses": {"300 K": [2.5, 2.5, 2.9, 5.3], "600 K": [3.7, 3.7, 3.8, 4.0], "900 K": [3.5, 3.5, 3.5, 3.4]}, "highest_power_factor_over_relaxation_time_1e10_W_per_m_K2_s": {"300 K": 22, "600 K": 34, "900 K": 40}, "doping_at_that_power_factor_per_cm3": {"300 K": 1e+21, "600 K": 1e+21, "900 K": 1e+21}, "seebeck_coefficient_at_that_power_factor_microvolt_per_K": {"300 K": -135, "600 K": -178, "900 K": -206}, "gap_of_these_bands_eV": 3.36}, "ground_state": {"method": "r²SCAN", "program": "dft", "energy_above_hull_meV_per_atom": 1, "magnetic_order": "none"}, "notes_on_the_results": {"notes": ["The bands have a gap of 3.36 eV, against a gap of 3.38 eV without spin–orbit coupling.", "Within 0.3 eV of their bottom, the conduction bands have minima at the zone-boundary point k = (0, 0, 1.5) (one valley), at the zone-boundary point k = (0, 0, 1.5) (one valley, 0.21 eV higher) and at the zone-boundary point k = (0, 0, 1.5) (one valley, 0.26 eV higher). Here k is in the reciprocal axes of the conventional cell. Valleys with a barrier of under 15 meV between them count as one. Where two bands cross, the interpolation can make the crossing look like a valley.", "The sums count the calculated bands' states within 1.2 eV of the band edges, with BoltzTraP2's limit on the Fermi function's argument (fd._FD_XMAX) set to 60. For the second set, our script finds the mean squared velocity at each energy in bins of 0.005 meV, on up to eight randomly shifted k-meshes.", "BoltzTraP2 interpolated the bands from 253 k-points that symmetry leaves distinct, and misses further points near the edges by about 1 meV. The crystal's lattice planes lie up to 9.5 Å apart, so each k-point near a band edge was put on a line of 16 across the zone, at right angles to those planes. As a check, the sums were repeated with lines of half as many, and with a Fourier series that is smoother from one line to the next, each time with other random shifts. That changes the given tables of Seebeck coefficients and conductivities by 1% or less, with a coefficient's size taken as at least 86 μV/K and at most 500.", "The values without an axis are for grains of all orientations side by side. It can conduct under 5% as well along c as it does at best, so the coefficient there is of little use.", "The highest power factor is sought among the dopings of 10¹⁷ to 10²¹ per cm³ that give the coefficient the carriers' own sign, and leave the Fermi level within 0.5 eV of the gap. At 300, 600 and 900 K it is still rising at one of those limits."]}, "run_times": {"this_property": ["r²SCAN+SOC single point with band energies, 2 runs (19 atoms, 32 k-points): 30 s (bands at 28 k-points) and 71 s (bands at 113 k-points) on 16 vCPUs (AMD EPYC).", "r²SCAN+SOC single point with band energies (19 atoms, 32 k-points, bands at 142 k-points): 4.8 min on 16 vCPUs (Intel Xeon).", "BoltzTraP2, band interpolation and Boltzmann transport, 3 runs (19 atoms, 36 bands): from 37 s (129 irreducible k-points) to 45 s (253 irreducible k-points) on 4 vCPUs (Intel Xeon), summing to 2.0 min.", "BoltzTraP2, band interpolation and search for valleys (19 atoms, 36 bands, 117 irreducible k-points): 3 s on 4 vCPUs (Intel Xeon).", "Together these used 1.9 vCPU-hours."]}}